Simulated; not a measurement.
{"formula": "ScZr3C2", "space_group": "P-3m1", "property": "orbital make-up of the electronic states", "method": {"name": "r²SCAN, with Löwdin's projections of the states", "program": "our DFT code", "known_error": "In our tests on 61 crystals, our DFT code and VASP agreed within 0.05 eV on a centre and 1 point on a share nine times in ten, but another choice of orbitals often changes a share by 10 to 60% of itself, and typically moves a centre by 0.1 eV, or by 0.3 for an early metal's d and 0.7 for a metal's p."}, "notes": ["Our DFT code projects the states on free atoms' orbitals, made orthogonal by Löwdin's method, and our own script averages over energy, so counts and shares are approximate.", "A shell's centre is the mean energy of the middle 80% of its filled states, over all its element's atoms, and its marks are the means around their 10% and 90% points. Its count includes its share of the bonds, so a formally empty shell has one too.", "Energies are from the Fermi level, and states are counted down to −17 eV. A shell may have gaps between its marks, so its centre is a mean and needn't be a level. Weight in a distant band can pull a mark far out, and the centre too.", "Densities of states are of both spins, and are converged to about 5%, except beside narrow peaks and in dips. Those at the Fermi level are averaged over about 0.1 eV, so beside a steep edge they take in its tail.", "The rest of the states lies in shells that aren't named, such as most elements' outer s, or in no orbital, as between the atoms. Most metals' empty p shells aren't projected on, so their neighbours' counts and shares take in part of that weight.", "The d shell of Sc is wide enough to take in part of the neighbours' states, so its weight in the filled states and at the Fermi level can be too high."], "structure": {"cell": {"a": 6.655, "c": 5.507}, "sites": [["Sc", "2d", "1/3", "2/3", 0.2333], ["Zr", "6i", 0.1694, 0.8306, 0.7744], ["C", "1a", 0, 0, 0], ["C", "3e", 0.5, 0, 0]], "relaxed_in": "r²SCAN", "starting_structure": "a calculated one from the Alexandria database"}, "values": {"filled_shells": {"Sc 3d": {"electrons_per_atom": 1.7, "centre_eV": -1.72, "lower_mark_eV": null, "upper_mark_eV": -0.2}, "Zr 4d": {"electrons_per_atom": 2.9, "centre_eV": -2.03, "lower_mark_eV": null, "upper_mark_eV": -0.3}, "C 2p": {"electrons_per_atom": 3.3, "centre_eV": -2.98, "lower_mark_eV": -4.2, "upper_mark_eV": -1.8}}, "states_at_the_fermi_level_per_eV_per_atom": 0.51, "mean_states_per_eV_per_atom_in_ranges_from_the_fermi_level": {"−1.5 to 0 eV": 0.74, "−0.3 to 0 eV": 0.62, "0 to 0.3 eV": 0.61, "0 to 1.5 eV": 0.57}, "shares_at_the_fermi_level_percent": {"Zr 4d": 62, "Sc 3d": 21, "C 2p": 6, "the rest": 10}, "states_at_the_fermi_level_per_eV_per_atom_of_its_element": {"Sc 3d": 0.65, "Zr 4d": 0.64, "C 2p": 0.093}}, "ground_state": {"method": "r²SCAN", "program": "our DFT code", "energy_above_hull_meV_per_atom": 98, "magnetic_order": "none"}, "notes_on_the_results": {"notes": ["Part of Sc 3d lies far down, among the s bands, which pull its lower mark down to −6.1 eV, so that isn't given as a value.", "Part of Zr 4d lies far down, among the s bands, which pull its lower mark down to −6.4 eV, so that isn't given as a value.", "Within 1.5 eV of the Fermi level the density of states, per eV and atom and averaged over about 0.1 eV, is highest (1.31) at −0.45 eV. It stays above half of that from −0.72 to −0.18 eV. Within 1.5 eV of the Fermi level it is lowest (0.29) at +1.25 eV."]}, "run_times": {"this_property": ["Our DFT code, r²SCAN single point with density of states (12 atoms, 252 k-points, 12×12×12 k-mesh for the density of states): 17 s on 16 vCPUs (AMD EPYC)."]}}